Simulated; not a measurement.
{"material": "Pnma GeSe(001) on Cc Cu₂GeSe₃(010)", "family": "junctions of semiconductors and insulators", "design": {"substrate": "Cu2GeSe3", "film": "GeSe", "fit": 1}, "method": "One abrupt interface between two stoichiometric slabs in vacuum, at 0 K, with the film strained to the substrate. Indices are on the axes of each space group's standard setting. Each crystal was relaxed beforehand in r²SCAN+rVV10 in VASP. The learned potential PET-MAD ranked its faces and endings, and with D3 chose the arrangement, and but for magnetic metals and some other magnets set the film's thinning and inner displacements and each slab's far face, which DFT holds as they are. r²SCAN+rVV10 in our DFT code (PAW, 480 eV, dipole correction) relaxed up to 6 Å on each side of the interface, and the same atoms of each slab alone, for up to three pairs of endings. The values are those of the pair with the highest work of separation less the cost of its two cuts, which is the potential's less what the bare slabs gain in DFT. Band edges are those of the unstrained bulk crystals in HSE06, plus any spin–orbit shift from r²SCAN in VASP, lined up by the atoms' potentials in each slab's middle, and followed to the interface along any field there.", "check_against_measurements": {"summary": "The valence offsets were compared with published measurements on 103 pairs, whatever face was measured, and the conduction offsets on 40, many of them derived from measured gaps. They were 0.91 and 0.93 eV off (root mean square). Half of the valence offsets were within 0.38 eV, but 19 missed by over 1 eV, and the worst by 3.9 eV. Sorted afterwards, those with a face that is said to be made neutral by a partly filled plane, or with a warning of a field, did no better than predicting no change, and those with a gap of over 6 eV were about 1.2 eV off. The work and the dipole are unchecked. About a fifth of the library was added after this comparison: most of its magnets, ordered alloys and semimetals, every crystal of over 24 atoms, and those with Pr, Nd or a noble gas.", "properties": {"valence offset": {"bar": "missed, with a mean error in a change of 0.92 eV, against a bar of 0.35 and 1.76 for predicting no change", "least_change_taken_as_resolved": "0.95 eV"}, "conduction offset": {"bar": "missed, with a mean error in a change of 0.70 eV, against a bar of 0.35 and 1.42 for predicting no change", "least_change_taken_as_resolved": "0.95 eV"}}}, "known_limit": "Our DFT code often warns that a k-mesh, which is shifted off Γ, lacks the crystal's symmetry. For 107 bulk crystals with that warning, the HSE06 gaps were within 0.1 eV of VASP's. Its effect on the slabs is untested.", "warnings": ["Nothing tests how far the two crystals would react in time, or whether this interface could be grown. Other faces, endings or oxygen contents can give very different values."], "caution": "Some of these results are doubtful; see the notes after them.", "substrate": {"formula": "Cu2GeSe3", "space_group": "Cc", "lattice_lengths_A": [6.754, 11.783, 6.797], "face": "(010)", "cells_in_the_ending": 1, "outer_planes_before_relaxing": "CuGeSe₂, Cu₂Se₂ at 1.9 Å", "on_the_relaxed_bare_face": "each element's outermost atom lies at a depth of 0.0 Å for Se, 0.8 Å for Ge and 0.8 Å for Cu", "hse06_gap_eV": 0.48, "r2scan_rvv10_gap_without_spin_orbit_coupling_eV": 0.08, "spin_orbit_coupling_included": true, "bare_ionisation_energy_eV": 5.32, "bare_electron_affinity_eV": 4.84}, "film": {"formula": "GeSe", "space_group": "Pnma", "lattice_lengths_A": [10.904, 3.785, 4.571], "face": "(001)", "cells_in_the_ending": 1, "outer_planes_before_relaxing": "Ge, Se₂ at 1.8 Å, Ge at 2.3 Å", "on_the_relaxed_bare_face": "each element's outermost atom lies at a depth of 0.0 Å for Ge and 1.2 Å for Se", "note": "The lattice lengths are the unstrained crystal's, and the bare levels the strained film's.", "hse06_gap_eV": 1.33, "r2scan_rvv10_gap_without_spin_orbit_coupling_eV": 1.04, "spin_orbit_coupling_included": true, "bare_ionisation_energy_eV": 4.83, "bare_electron_affinity_eV": 3.5}, "fit": "2 cells of GeSe(001) on 2 of Cu₂GeSe₃(010), with [010] along [101], in 86.7 Å² and 176 atoms; the film is strained by +3.8% and +1.2% in the plane and −3.8% along its normal", "values": {"valence_offset_eV": 0.52, "conduction_offset_eV": 1.36, "work_of_separation_J_per_m2": 0.45, "shortest_distance_across_A": 2.4, "interface_dipole_eV": 0.03, "alignment": "a broken gap (type III), with the lower conduction edge in Cu₂GeSe₃ and the higher valence edge in GeSe"}, "standard_errors": {"valence_offset_eV": 0.2, "conduction_offset_eV": 0.2, "interface_dipole_eV": 0.2}, "definitions": {"valence_offset_eV": "The film's valence edge less the substrate's.", "conduction_offset_eV": "The film's conduction edge less the substrate's.", "work_of_separation_J_per_m2": "The energy to part the interface into two relaxed slabs, with the film still strained.", "shortest_distance_across_A": "The shortest distance between an atom of the substrate and one of the film.", "interface_dipole_eV": "How far joining raises the film's levels against the substrate's, from where a common vacuum level puts them.", "standard_errors": "Rough allowances for tied endings, a field in a slab, charge in r²SCAN's bands or a semimetal's gap on the k-mesh. They aren't statistical, and leave out the method's own error."}, "search": ["the learned potential PET-MAD, with D3's dispersion, relaxed 32 placings, and has a work of separation of 0.50 J/m² for this one", "Cu₂GeSe₃ ends, before relaxing and in one cell of its face, in CuGeSe₂, Cu₂Se₂ at 1.9 Å", "GeSe ends, before relaxing and in one cell of its face, in Ge, Se₂ at 1.8 Å, Ge at 2.3 Å"], "other_endings": [], "bonding": "shortest distance across 2.40 Å (Se–Cu, the film's atom first); contacts within 1.17 times their covalent radii and 0.7 Å of both atoms' shortest: Se–Cu 1.2 per nm² at 2.40 Å, Se–Ge 1.2 per nm² at 2.42 Å, Ge–Cu 1.2 per nm² at 2.43 Å, Ge–Ge 1.2 per nm² at 2.57 Å", "structure": {"cell_A": [[-4.526, 6.421, 0.0], [-8.983, -6.421, 0.0], [0.0, 0.0, 60.48]], "symbols": "Se Se Cu Ge Cu Se Se Cu Ge Cu Se Se Se Se Cu Ge Cu Se Se Cu Ge Cu Se Se Se Se Cu Ge Cu Se Se Cu Ge Cu Se Se Se Se Cu Ge Cu Se Se Cu Ge Cu Se Se Se Se Cu Ge Cu Se Se Cu Ge Cu Se Se Se Se Cu Ge Cu Se Se Cu Ge Cu Se Se Se Se Cu Ge Cu Se Se Cu Ge Cu Se Se Se Se Cu Ge Cu Se Se Cu Ge Cu Se Se Ge Se Se Ge Ge Se Se Ge Ge Se Se Ge Ge Se Se Ge Ge Se Se Ge Ge Se Se Ge Ge Se Se Ge Ge Se Se Ge Ge Se Se Ge Ge Se Se Ge Ge Se Se Ge Ge Se Se Ge Ge Se Se Ge Ge Se Se Ge Ge Se Se Ge Ge Se Se Ge Ge Se Se Ge Ge Se Se Ge Ge Se Se Ge Ge Se Se Ge", "substrate_atoms": 96, "positions_from_the_learned_potential_A": [[-4.69, 3.98, 7.45], [-2.41, 0.84, 7.36], [-0.51, -0.23, 8.25], [-2.7, 3.0, 8.12], [-3.35, 0.12, 9.45], [-10.21, -2.31, 9.56], [-5.67, 0.87, 9.6], [-7.95, -3.13, 9.53], [-9.09, -6.27, 11.5], [-2.28, 3.2, 11.52], [-4.57, 4.08, 11.52], [-2.38, 0.82, 11.54], [-10.27, -2.38, 13.52], [-5.66, 0.86, 13.53], [-3.39, 0.0, 13.53], [-8.0, -3.07, 13.55], [-0.09, 0.03, 15.44], [-4.59, 4.08, 15.47], [-2.32, 0.86, 15.48], [-2.35, 3.24, 15.51], [-3.51, 0.14, 17.4], [-7.88, -3.21, 17.41], [-10.15, -2.35, 17.42], [-5.77, 0.83, 17.42], [-4.66, 4.04, 19.42], [-2.28, 0.86, 19.42], [-0.01, 0.0, 19.42], [-2.39, 3.35, 19.44], [-3.46, 0.03, 21.33], [-10.19, -2.35, 21.36], [-5.7, 0.86, 21.37], [-7.96, -3.18, 21.4], [-0.13, 0.14, 23.29], [-2.28, 3.21, 23.3], [-4.55, 4.07, 23.31], [-2.4, 0.83, 23.31], [-10.22, -2.35, 25.27], [-5.71, 0.83, 25.34], [-3.46, -0.06, 25.26], [-7.96, -3.04, 25.39], [-0.13, 0.06, 27.19], [-4.54, 4.09, 27.12], [-2.37, 0.84, 27.14], [-2.29, 3.2, 27.23], [-3.38, 0.11, 29.19], [-8.05, -3.22, 29.24], [-10.37, -2.4, 29.27], [-5.68, 0.82, 29.31], [-6.92, -2.44, 7.45], [-9.17, 0.84, 7.36], [-7.26, -0.23, 8.25], [-4.93, -3.42, 8.12], [-10.11, 0.12, 9.45], [-3.46, -2.31, 9.56], [-7.9, -5.55, 9.6], [-5.72, 3.29, 9.53], [-6.86, 0.15, 11.5], [-4.51, -3.22, 11.52], [-6.8, -2.35, 11.52], [-9.14, 0.82, 11.54], [-3.51, -2.38, 13.52], [-7.89, -5.56, 13.53], [-10.15, 0.0, 13.53], [-5.77, 3.35, 13.55], [-6.84, 0.03, 15.44], [-6.81, -2.35, 15.47], [-9.08, 0.86, 15.48], [-4.58, -3.18, 15.51], [-10.26, 0.14, 17.4], [-5.65, 3.21, 17.41], [-3.4, -2.35, 17.42], [-8.0, -5.6, 17.42], [-6.89, -2.38, 19.42], [-9.04, 0.86, 19.42], [-6.77, 0.0, 19.42], [-4.62, -3.07, 19.44], [-10.22, 0.03, 21.33], [-3.44, -2.35, 21.36], [-7.93, -5.56, 21.37], [-5.73, 3.24, 21.4], [-6.88, 0.14, 23.29], [-4.51, -3.21, 23.3], [-6.78, -2.35, 23.31], [-9.15, 0.83, 23.31], [-3.54, -2.43, 25.32], [-7.87, -5.54, 25.29], [-10.11, 0.03, 25.36], [-5.8, 3.33, 25.3], [-6.84, 0.05, 27.38], [-6.8, -2.36, 27.34], [-9.08, 0.88, 27.32], [-4.52, -3.15, 27.41], [-10.32, -0.02, 29.15], [-5.9, 3.14, 28.87], [-3.47, -2.3, 29.37], [-8.05, -5.68, 29.21], [-8.22, 1.5, 53.12], [-5.64, -3.89, 51.77], [-6.42, 2.78, 51.9], [-7.72, -5.36, 51.36], [-3.27, -2.2, 50.23], [-10.92, -0.41, 49.72], [-1.24, -0.76, 49.7], [-8.86, 1.04, 49.11], [-4.45, 4.19, 48.03], [-5.71, -3.95, 47.45], [-6.47, 2.77, 47.41], [-7.74, -5.4, 46.94], [-3.26, -2.18, 45.72], [-10.96, -0.45, 45.25], [-1.22, -0.73, 45.21], [-8.92, 1.0, 44.74], [-4.43, 4.22, 43.52], [-5.71, -3.95, 43.06], [-6.47, 2.77, 43.01], [-7.74, -5.4, 42.54], [-3.26, -2.18, 41.32], [-10.96, -0.45, 40.85], [-1.22, -0.73, 40.81], [-8.92, 1.0, 40.34], [-4.43, 4.22, 39.12], [-5.71, -3.95, 38.66], [-6.47, 2.77, 38.61], [-7.74, -5.4, 38.14], [-3.26, -2.18, 36.92], [-10.96, -0.45, 36.45], [-1.21, -0.73, 36.48], [-8.96, 0.96, 35.89], [-4.39, 4.22, 34.79], [-5.6, -3.89, 34.24], [-6.43, 2.78, 34.35], [-7.04, -4.75, 32.28], [-3.29, -2.22, 32.67], [-9.31, 0.72, 31.22], [-1.14, -0.78, 32.22], [-4.39, 4.21, 30.5], [-5.96, -1.71, 53.12], [-7.9, -0.68, 51.77], [-4.16, -0.43, 51.9], [-9.98, -2.15, 51.36], [-5.53, 1.01, 50.23], [-8.66, -3.62, 49.72], [-3.5, 2.45, 49.7], [-6.6, -2.17, 49.11], [-2.18, 0.98, 48.03], [-7.97, -0.74, 47.45], [-4.2, -0.44, 47.41], [-10.01, -2.19, 46.94], [-5.52, 1.03, 45.72], [-8.7, -3.66, 45.25], [-3.48, 2.48, 45.21], [-6.66, -2.21, 44.74], [-2.17, 1.01, 43.52], [-7.97, -0.74, 43.06], [-4.2, -0.44, 43.01], [-10.01, -2.19, 42.54], [-5.52, 1.03, 41.32], [-8.7, -3.66, 40.85], [-3.48, 2.48, 40.81], [-6.66, -2.21, 40.34], [-2.17, 1.01, 39.12], [-7.97, -0.74, 38.66], [-4.2, -0.44, 38.61], [-10.01, -2.19, 38.14], [-5.52, 1.03, 36.92], [-8.7, -3.66, 36.45], [-3.46, 2.46, 36.49], [-6.68, -2.24, 35.87], [-2.13, 1.01, 34.8], [-7.88, -0.66, 34.25], [-4.17, -0.43, 34.32], [-9.17, -1.72, 32.28], [-5.57, 0.99, 32.67], [-6.98, -2.44, 31.26], [-3.49, 2.52, 32.21], [-1.77, 1.26, 30.82]], "relaxed_positions_A": [[-4.69, 3.98, 7.45], [-2.41, 0.84, 7.36], [-0.51, -0.23, 8.25], [-2.7, 3.0, 8.12], [-3.35, 0.12, 9.45], [-10.21, -2.31, 9.56], [-5.67, 0.87, 9.6], [-7.95, -3.13, 9.53], [-9.09, -6.27, 11.5], [-2.28, 3.2, 11.52], [-4.57, 4.08, 11.52], [-2.38, 0.82, 11.54], [-10.27, -2.38, 13.52], [-5.66, 0.86, 13.53], [-3.39, 0.0, 13.53], [-8.0, -3.07, 13.55], [-0.09, 0.03, 15.44], [-4.59, 4.08, 15.47], [-2.32, 0.86, 15.48], [-2.35, 3.24, 15.51], [-3.51, 0.14, 17.4], [-7.88, -3.21, 17.41], [-10.15, -2.35, 17.42], [-5.77, 0.83, 17.42], [-4.66, 4.04, 19.42], [-2.28, 0.86, 19.42], [-0.01, 0.0, 19.42], [-2.39, 3.35, 19.44], [-3.46, 0.03, 21.33], [-10.19, -2.35, 21.36], [-5.7, 0.86, 21.37], [-7.96, -3.18, 21.4], [-0.13, 0.14, 23.29], [-2.28, 3.21, 23.3], [-4.55, 4.07, 23.31], [-2.4, 0.83, 23.31], [-10.24, -2.36, 25.28], [-5.71, 0.82, 25.34], [-3.47, -0.05, 25.25], [-7.97, -3.05, 25.39], [-0.14, 0.04, 27.21], [-4.56, 4.07, 27.15], [-2.38, 0.83, 27.13], [-2.32, 3.2, 27.25], [-3.39, 0.1, 29.21], [-8.04, -3.2, 29.24], [-10.35, -2.42, 29.26], [-5.69, 0.8, 29.29], [-6.92, -2.44, 7.45], [-9.17, 0.84, 7.36], [-7.26, -0.23, 8.25], [-4.93, -3.42, 8.12], [-10.11, 0.12, 9.45], [-3.46, -2.31, 9.56], [-7.9, -5.55, 9.6], [-5.72, 3.29, 9.53], [-6.86, 0.15, 11.5], [-4.51, -3.22, 11.52], [-6.8, -2.35, 11.52], [-9.14, 0.82, 11.54], [-3.51, -2.38, 13.52], [-7.89, -5.56, 13.53], [-10.15, 0.0, 13.53], [-5.77, 3.35, 13.55], [-6.84, 0.03, 15.44], [-6.81, -2.35, 15.47], [-9.08, 0.86, 15.48], [-4.58, -3.18, 15.51], [-10.26, 0.14, 17.4], [-5.65, 3.21, 17.41], [-3.4, -2.35, 17.42], [-8.0, -5.6, 17.42], [-6.89, -2.38, 19.42], [-9.04, 0.86, 19.42], [-6.77, 0.0, 19.42], [-4.62, -3.07, 19.44], [-10.22, 0.03, 21.33], [-3.44, -2.35, 21.36], [-7.93, -5.56, 21.37], [-5.73, 3.24, 21.4], [-6.88, 0.14, 23.29], [-4.51, -3.21, 23.3], [-6.78, -2.35, 23.31], [-9.15, 0.83, 23.31], [-3.56, -2.42, 25.32], [-7.88, -5.55, 25.31], [-10.13, 0.02, 25.35], [-5.81, 3.33, 25.31], [-6.84, 0.03, 27.36], [-6.81, -2.36, 27.35], [-9.09, 0.87, 27.32], [-4.54, -3.16, 27.39], [-10.35, -0.03, 29.16], [-5.92, 3.12, 28.92], [-3.48, -2.3, 29.33], [-8.06, -5.66, 29.21], [-8.18, 1.51, 53.12], [-5.6, -3.88, 51.76], [-6.38, 2.8, 51.9], [-7.68, -5.35, 51.35], [-3.23, -2.18, 50.22], [-10.89, -0.4, 49.71], [-1.2, -0.75, 49.69], [-8.82, 1.05, 49.1], [-4.41, 4.2, 48.02], [-5.67, -3.93, 47.45], [-6.43, 2.78, 47.4], [-7.71, -5.38, 46.93], [-3.22, -2.17, 45.71], [-10.92, -0.44, 45.24], [-1.18, -0.72, 45.2], [-8.88, 1.01, 44.73], [-4.4, 4.23, 43.51], [-5.67, -3.93, 43.05], [-6.43, 2.78, 43.0], [-7.71, -5.38, 42.53], [-3.22, -2.17, 41.31], [-10.92, -0.44, 40.84], [-1.18, -0.72, 40.8], [-8.88, 1.01, 40.33], [-4.4, 4.23, 39.11], [-5.67, -3.93, 38.65], [-6.43, 2.78, 38.6], [-7.71, -5.38, 38.13], [-3.22, -2.17, 36.91], [-10.92, -0.44, 36.44], [-1.17, -0.71, 36.45], [-8.91, 0.99, 35.94], [-4.34, 4.25, 34.77], [-5.54, -3.86, 34.25], [-6.41, 2.79, 34.37], [-7.03, -4.77, 32.39], [-3.3, -2.24, 32.7], [-9.33, 0.7, 31.23], [-1.15, -0.79, 32.21], [-4.45, 4.16, 30.55], [-5.92, -1.7, 53.12], [-7.86, -0.67, 51.76], [-4.12, -0.41, 51.9], [-9.94, -2.14, 51.35], [-5.49, 1.03, 50.22], [-8.62, -3.61, 49.71], [-3.47, 2.46, 49.69], [-6.56, -2.16, 49.1], [-2.14, 0.99, 48.02], [-7.93, -0.72, 47.45], [-4.17, -0.43, 47.4], [-9.97, -2.17, 46.93], [-5.48, 1.04, 45.71], [-8.66, -3.65, 45.24], [-3.45, 2.49, 45.2], [-6.62, -2.2, 44.73], [-2.13, 1.02, 43.51], [-7.93, -0.72, 43.05], [-4.17, -0.43, 43.0], [-9.97, -2.17, 42.53], [-5.48, 1.04, 41.31], [-8.66, -3.65, 40.84], [-3.45, 2.49, 40.8], [-6.62, -2.2, 40.33], [-2.13, 1.02, 39.11], [-7.93, -0.72, 38.65], [-4.17, -0.43, 38.6], [-9.97, -2.17, 38.13], [-5.48, 1.04, 36.91], [-8.66, -3.65, 36.44], [-3.43, 2.48, 36.45], [-6.64, -2.22, 35.91], [-2.08, 1.04, 34.78], [-7.82, -0.62, 34.25], [-4.14, -0.42, 34.33], [-9.19, -1.71, 32.4], [-5.59, 0.97, 32.7], [-7.02, -2.48, 31.29], [-3.51, 2.51, 32.21], [-1.75, 1.27, 30.81]], "largest_force_eV_per_A": 0.02}, "notes_on_the_results": {"warnings": ["In r²SCAN's narrower gaps the two crystals' bands overlap, so charge that passes between them may make the offsets too small.", "The joined cell has rearranged, moving an atom of Se in GeSe by 2.1 Å, and another search could end elsewhere.", "The calculated cell of GeSe differs in shape from its measured one by over 5%, so the fit and the strains may not be the real crystal's."]}, "run_times": ["structure search with the learned potential PET-MAD and D3 (176 atoms): 449 s on 16 vCPUs (AMD EPYC).", "r²SCAN+rVV10 potentials and edges of a bulk crystal in our DFT code, 2 runs (8 to 12 atoms): 7 to 21 s each on 16 vCPUs (AMD EPYC).", "HSE06 band edges of a bulk crystal in our DFT code, 2 runs (8 to 12 atoms): 10 to 28 s each on 16 vCPUs (AMD EPYC).", "r²SCAN+rVV10 relaxation of a slab in our DFT code, 3 runs (80 to 176 atoms): 104 to 1,134 s each on 16 vCPUs (AMD EPYC).", "r²SCAN+rVV10 single point of a slab in our DFT code, 3 runs (80 to 176 atoms): 88 to 611 s each on 16 vCPUs (AMD EPYC)."]}